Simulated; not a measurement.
{"formula": "Y4SbSe3", "space_group": "I4/mmm", "property": "electric field gradients and quadrupole couplings", "method": {"name": "r²SCAN+rVV10", "program": "dft", "known_error": "In our tests on 74 crystals, 83 quadrupole couplings of various elements lay typically 10% from the measured ones, and within 25% four times in five, though small ones can be far off."}, "notes": ["The gradients are for atoms at rest. Vzz is the tensor's principal value of largest size. A coupling is the size of eQVzz/h, for the isotope's tabulated quadrupole moment Q (Stone, IAEA, INDC(NDS)-0833, 2021). A site's number counts its element's sites in the structure's order.", "Spin–orbit coupling is left out, which can move the gradients at and beside Sb. In our tests it moved some heavy elements' by next to nothing, and Bi's in Bi₂Se₃ by over half."], "caution": "Some of these results are doubtful; see the notes after them.", "values": {"sites": {"Y1": {"Vzz_1e21_V_per_m2": -6.76, "asymmetry": 0.09}, "Y2": {"Vzz_1e21_V_per_m2": -3.63, "asymmetry": 0.0}, "Sb": {"Vzz_1e21_V_per_m2": 1.47, "asymmetry": 0.0, "Vzz_axis": "along c (towards a neighbouring Y)", "isotope": "121Sb", "quadrupole_coupling_size_MHz": 19.4, "highest_NQR_line_MHz": 5.81}, "Se1": {"Vzz_1e21_V_per_m2": -0.47, "asymmetry": 0.0}, "Se2": {"Vzz_1e21_V_per_m2": -0.94, "asymmetry": 0.0}}}, "structure": {"cell": {"a": 5.868, "c": 11.709}, "sites": [["Y", "4c", 0, 0.5, 0], ["Y", "4e", 0, 0, 0.2551], ["Sb", "2a", 0, 0, 0], ["Se", "2b", 0, 0, 0.5], ["Se", "4d", 0, 0.5, 0.25]], "relaxed_in": "r²SCAN+rVV10", "starting_structure": "a calculated one, made by putting other elements into a structure from the Materials Project or the Crystallography Open Database and relaxing it with the learned potential PET-OMat"}, "ground_state": {"method": "r²SCAN+rVV10", "program": "dft", "energy_above_hull_meV_per_atom": 14, "magnetic_order": "none"}, "notes_on_the_results": {"notes": ["By Löwdin's projections, Sb's p orbital along the axis of Vzz holds 1.34 electrons, and the two across it 1.33 each on average. These counts move charge from anions to cations, so they compare only between sites with like neighbours, and to about 0.03 electron. In our tests an imbalance of under 0.2 electron followed the gradient poorly.", "At Y1, Y2, Se1 and Se2, a coarser mesh of k-points may change the gradient by up to a quarter, or by 0.04 × 10²¹ V/m² where it is small.", "The remaining notes are on the crystal's structure and ground state.", "Another structure of this formula, one from Alexandria in space group Cmmm, lies 6 meV per atom below the crystal."]}, "run_times": {"this_property": ["r²SCAN+rVV10 single point with electric field gradients, 2 runs (8 atoms): 9 s (972 k-points) and 15 s (2,025 k-points) on 16 vCPUs (AMD EPYC).", "r²SCAN+rVV10 single point (8 atoms, 432 k-points): 18 s on 4 vCPUs (AMD EPYC).", "Together these used 7.6 vCPU-minutes."]}}